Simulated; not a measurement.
{"material": "amorphous C₄₃Si₃₆H₂₁ at 2.476 g/cm³", "family": "covalent amorphous films", "design": {"base": "C", "second": "Si", "second_percent": 36, "third": "H", "third_percent": 21, "fourth": null, "fourth_percent": 0, "packing": 101}, "nominal_atomic_percent": {"C": 43.0, "H": 21.0, "Si": 36.0}, "method": "One cell of this glass, which learned potentials quenched from the melt and DFT then relaxed. One cell's values scatter about the glass's. Springs hindered gas molecules from forming while it was hot, and where there is Si they also hinder any O from bonding to C or H. The density is an input. So fast a quench leaves far more dangling bonds than a real film has, and the composition may really crystallise or unmix. VASP then calculated the cells in r²SCAN+rVV10 at one k-point, without spin. A cell counts as relaxed if no force is over 0.15 eV/Å. A learned potential proposes how the ions follow a strain or a field, and directions in which it slides are pinned. That can leave one cell's modulus a fifth too high. The moduli are Voigt's averages, an upper bound. Neighbours are counted within 0.4 Å of the sum of their covalent radii but not across four-membered rings, and their means are over the atoms other than hydrogen. The mean bond length averages each kind of bond's median, and leaves out bonds to hydrogen. The formation energy is from the elements' crystals and molecules, whose runs had their own cutoff and k-meshes, with no correction. The electrons' responses are plain r²SCAN's. The spectrum is of independent electrons on a finer mesh, with the empty bands raised by HSE06's shift. The index is at 633 nm, from ε∞ in a finite field, with that spectrum's dispersion. A defect's absorption can pull a cell's index below √ε∞.", "check_against_measurements": {"summary": "Against measurements on deposited films, at their measured densities, this method's mean error, and its root-mean-square error in a change, were: Young's modulus 15% high and 31% (9 cases, and 4 with no value); index 31% high and 76% (10 cases, and 7 with no value); dielectric constant κ 4% low and 23% (13 cases, and 1 with no value). Over amorphous materials of all sorts, they were 1% high and 2% for 50 bond lengths, and 1% high and 13% for 53 coordination numbers. The index did no better than predicting no change. No formation energy or thermal conductivity was compared.", "properties": {"Young's modulus": {"bar": "missed, with an error in a change of 31%, against a bar of 22% and 143% for predicting no change", "least_change_taken_as_resolved": "37%"}, "dielectric constant κ": {"bar": "missed, with an error in a change of 23%, against a bar of 15% and 40% for predicting no change", "least_change_taken_as_resolved": "27%"}, "mean bond length": {"bar": "missed, with an error in a change of 2.7% among films, against a bar of 2% and 22% for predicting no change", "least_change_taken_as_resolved": "4%"}, "mean coordination number": {"bar": "missed, with an error in a change of 13% (15% among films), against a bar of 10% and 69% for predicting no change", "least_change_taken_as_resolved": "17%"}}, "failed": {"refractive index": "an error in a change of 76%, against a bar of 3.5% and 18% for predicting no change"}}, "atoms_in_the_cell": {"C": 50, "H": 24, "Si": 42}, "density_g_per_cm3": 2.476, "youngs_modulus_gpa": 227.931, "mean_coordination": 3.935, "mean_bond_length_angstrom": 1.878, "formation_energy_ev_per_atom": 0.023, "pressure_gpa": -2.635, "bulk_modulus_gpa": 118.494, "shear_modulus_gpa": 96.63, "hse06_gap_between_levels_at_gamma_ev": 0.677, "failures": ["It gave no response to a field. Its gap in r²SCAN is under 0.25 eV, which is too narrow for a finite field."], "structure_from_the_learned_potential": {"cubic_cell_side_angstrom": 10.656, "positions_angstrom": {"C": [[10.267, 6.317, 5.426], [0.208, 9.178, 5.768], [0.931, 7.062, 0.673], [1.336, 9.774, 8.402], [10.029, 9.464, 10.534], [7.895, 4.168, 8.829], [4.408, 0.033, 8.569], [1.717, 7.948, 3.511], [4.827, 9.351, 3.552], [6.076, 10.413, 6.238], [4.272, 1.563, 4.513], [3.557, 5.114, 8.517], [0.56, 4.462, 7.484], [7.969, 4.872, 7.666], [8.498, 9.486, 7.523], [6.333, 1.341, 2.427], [0.013, 7.409, 8.4], [4.422, 6.966, 4.582], [8.058, 6.365, 7.684], [5.904, 5.236, 6.158], [8.182, 5.193, 4.162], [3.189, 9.727, 5.974], [8.596, 6.896, 0.06], [9.528, 7.995, 3.032], [1.842, 1.46, 6.508], [3.122, 4.245, 5.653], [7.33, 7.931, 5.167], [0.721, 1.524, 10.284], [7.24, 4.119, 1.18], [5.333, 4.231, 3.424], [5.249, 2.071, 10.492], [7.146, 2.624, 5.192], [9.346, 1.84, 7.22], [5.194, 7.781, 7.403], [3.19, 7.81, 9.426], [7.508, 9.646, 1.195], [2.267, 9.759, 0.941], [7.536, 9.32, 8.665], [8.536, 0.038, 4.46], [6.029, 6.613, 9.984], [6.646, 7.011, 2.343], [9.57, 1.312, 2.089], [5.942, 9.552, 0.784], [8.182, 1.481, 10.229], [3.478, 0.133, 1.081], [2.251, 7.044, 6.633], [10.277, 2.861, 4.813], [0.897, 0.15, 3.731], [3.857, 7.22, 1.541], [0.302, 5.173, 2.811]], "H": [[6.748, 1.891, 7.971], [5.324, 2.5, 9.492], [1.122, 6.011, 0.415], [4.167, 4.216, 8.414], [9.989, 9.452, 0.975], [4.845, 0.977, 8.206], [5.577, 4.809, 7.106], [1.299, 2.559, 2.599], [3.648, 1.471, 3.603], [3.053, 1.126, 1.228], [10.114, 0.398, 1.801], [1.521, 2.02, 0.183], [3.634, 8.803, 9.304], [0.764, 1.942, 9.274], [9.649, 0.831, 7.526], [3.008, 4.984, 9.46], [6.293, 0.806, 6.482], [0.566, 4.225, 8.559], [4.429, 2.591, 0.34], [1.326, 4.795, 2.888], [10.517, 4.717, 1.92], [3.779, 6.124, 1.546], [4.616, 4.161, 2.596], [9.869, 3.557, 0.387]], "Si": [[9.997, 6.079, 7.273], [6.795, 2.375, 0.813], [10.305, 9.116, 7.54], [8.277, 10.217, 10.241], [1.017, 7.542, 5.321], [1.546, 10.474, 5.458], [0.962, 10.332, 10.165], [1.626, 9.604, 2.668], [8.753, 6.943, 4.472], [7.937, 0.416, 2.622], [5.102, 10.478, 2.148], [7.406, 4.308, 5.732], [8.043, 2.326, 8.555], [7.685, 9.662, 5.799], [5.742, 9.532, 7.839], [6.901, 5.066, 2.711], [4.57, 5.118, 4.891], [3.563, 7.824, 3.257], [5.976, 7.845, 3.891], [9.982, 4.7, 4.319], [10.204, 7.592, 10.195], [1.781, 7.906, 8.24], [0.212, 1.861, 3.342], [2.749, 0.005, 7.592], [8.698, 1.798, 5.384], [5.867, 2.462, 3.919], [6.63, 6.891, 6.554], [7.499, 5.195, 10.434], [2.331, 5.166, 7.037], [4.79, 0.241, 10.381], [8.154, 7.899, 1.676], [7.548, 7.408, 9.226], [3.109, 2.512, 5.603], [5.574, 7.588, 0.895], [0.42, 7.01, 2.477], [4.56, 6.69, 8.845], [0.267, 2.73, 6.621], [3.801, 7.881, 6.131], [2.553, 7.923, 0.472], [4.625, 10.448, 5.069], [9.992, 9.615, 4.173], [9.735, 2.085, 0.401]]}}, "structure_relaxed_by_dft": {"cubic_cell_side_angstrom": 10.656, "positions_angstrom": {"C": [[10.266, 6.298, 5.425], [0.192, 9.163, 5.784], [0.937, 7.065, 0.672], [1.33, 9.762, 8.41], [10.027, 9.457, 10.543], [7.936, 4.178, 8.829], [4.385, 0.057, 8.56], [1.716, 7.938, 3.527], [4.795, 9.346, 3.549], [6.05, 10.423, 6.218], [4.262, 1.568, 4.506], [3.558, 5.109, 8.518], [0.562, 4.456, 7.488], [7.999, 4.891, 7.661], [8.46, 9.507, 7.539], [6.321, 1.343, 2.43], [10.65, 7.395, 8.399], [4.42, 6.956, 4.583], [8.063, 6.386, 7.674], [5.912, 5.25, 6.155], [8.184, 5.198, 4.139], [3.174, 9.718, 5.979], [8.608, 6.889, 0.071], [9.541, 8.0, 3.034], [1.828, 1.453, 6.503], [3.116, 4.243, 5.652], [7.334, 7.94, 5.162], [0.721, 1.513, 10.269], [7.254, 4.121, 1.182], [5.334, 4.231, 3.426], [5.233, 2.081, 10.49], [7.164, 2.623, 5.189], [9.356, 1.8, 7.242], [5.19, 7.793, 7.4], [3.19, 7.805, 9.414], [7.496, 9.639, 1.209], [2.255, 9.752, 0.938], [7.526, 9.382, 8.634], [8.546, 0.043, 4.447], [6.032, 6.626, 9.981], [6.65, 7.006, 2.346], [9.567, 1.328, 2.096], [5.927, 9.547, 0.785], [8.171, 1.484, 10.237], [3.456, 0.141, 1.083], [2.25, 7.039, 6.635], [10.273, 2.853, 4.82], [0.897, 0.151, 3.733], [3.858, 7.202, 1.533], [0.345, 5.165, 2.821]], "H": [[6.742, 1.912, 7.965], [5.303, 2.517, 9.489], [1.133, 6.007, 0.418], [4.155, 4.194, 8.429], [10.0, 9.437, 0.989], [4.826, 1.003, 8.196], [5.605, 4.818, 7.113], [1.31, 2.573, 2.594], [3.649, 1.479, 3.583], [3.029, 1.141, 1.214], [10.105, 0.404, 1.82], [1.527, 2.025, 0.155], [3.602, 8.81, 9.274], [0.752, 1.921, 9.25], [9.735, 0.843, 7.631], [3.006, 5.014, 9.47], [6.269, 0.823, 6.454], [0.584, 4.221, 8.569], [4.408, 2.589, 0.354], [1.385, 4.826, 2.949], [10.615, 4.685, 1.912], [3.766, 6.103, 1.527], [4.61, 4.151, 2.599], [9.869, 3.564, 0.379]], "Si": [[10.01, 6.029, 7.27], [6.78, 2.373, 0.814], [10.335, 9.109, 7.564], [8.295, 10.23, 10.289], [1.014, 7.535, 5.33], [1.531, 10.453, 5.453], [0.968, 10.318, 10.183], [1.634, 9.597, 2.679], [8.763, 6.943, 4.467], [7.933, 0.429, 2.626], [5.087, 10.488, 2.148], [7.421, 4.326, 5.722], [8.045, 2.327, 8.556], [7.644, 9.681, 5.745], [5.704, 9.548, 7.82], [6.89, 5.07, 2.714], [4.574, 5.109, 4.894], [3.56, 7.808, 3.25], [5.965, 7.843, 3.886], [9.987, 4.69, 4.309], [10.212, 7.593, 10.204], [1.778, 7.896, 8.238], [0.223, 1.868, 3.338], [2.737, 0.021, 7.581], [8.718, 1.783, 5.373], [5.862, 2.465, 3.923], [6.623, 6.91, 6.552], [7.544, 5.188, 10.435], [2.332, 5.166, 7.04], [4.775, 0.246, 10.378], [8.156, 7.895, 1.688], [7.562, 7.382, 9.247], [3.09, 2.505, 5.59], [5.572, 7.587, 0.906], [0.432, 7.003, 2.479], [4.564, 6.694, 8.833], [0.271, 2.715, 6.624], [3.796, 7.877, 6.124], [2.565, 7.921, 0.463], [4.593, 10.455, 5.06], [9.995, 9.598, 4.168], [9.743, 2.085, 0.399]]}}, "run_times": ["melt and quenches on learned NEPs in LAMMPS, and an anneal on PET-MAD-S 1.6, 6 runs (114 to 116 atoms): 4,704 to 4,871 s each on 4 vCPUs (AMD EPYC).", "r²SCAN+rVV10 relaxation in VASP, 6 runs (114 to 116 atoms): 306 to 558 s each on 16 vCPUs (AMD EPYC).", "r²SCAN response to a field in VASP, with no result, 2 runs: 52 to 77 s each on 16 vCPUs (AMD EPYC, Intel Xeon).", "r²SCAN+rVV10 elastic constants in VASP, 6 runs (114 to 116 atoms): 592 to 1,131 s each on 16 vCPUs (AMD EPYC, Intel Xeon).", "HSE06 levels in VASP, 4 runs (114 to 116 atoms): 85 to 640 s each on 16 vCPUs (AMD EPYC, Intel Xeon).", "r²SCAN optical spectrum in VASP, 4 runs (114 to 116 atoms): 251 to 632 s each on 16 vCPUs (AMD EPYC, Intel Xeon).", "r²SCAN response to a field in VASP, 2 runs (114 atoms): 562 to 631 s each on 16 vCPUs (Intel Xeon).", "r²SCAN+rVV10 force constants in VASP, 2 runs (114 atoms): 346 to 650 s each on 16 vCPUs (AMD EPYC)."]}